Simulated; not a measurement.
{"formula": "Bi2Mo2O9", "space_group": "P2_1/c", "property": "the optical frequencies, with the atoms that move in each", "method": {"name": "lattice dynamics at Γ, starting from the crystal as relaxed in r²SCAN+rVV10", "program": "our DFT code", "run_in": "r²SCAN+rVV10", "as_run": ["Our DFT code calculated the vibrations at Γ from displacements in r²SCAN+rVV10, for the relaxed crystal."], "in_general": "The harmonic frequencies at the zone centre of the primitive cell are calculated in the ground state's own method and magnetic order, for a metal or an insulator. They leave out the longitudinal shift, anharmonicity and the rest of the zone, so they can't show that a crystal is stable. Against 15 or more crystals' measurements, r²SCAN's and HSE06's highest frequency was typically 2 or 3% off, more if soft. Our DFT code gives the force constants, or VASP the forces on displaced atoms, from which our own scripts take them. The scripts impose the crystal's symmetry and the acoustic sum rule, and find the modes."}, "notes": ["Our DFT code calculated the vibrations at Γ from displacements in r²SCAN+rVV10, for the relaxed crystal."], "values": {"lowest_optical_vibration_at_Γ_in_cm⁻¹": 41, "highest_vibration_at_Γ_without_the_longitudinal_shift_in_cm⁻¹": 919}, "structure": {"cell": {"a": 11.796, "b": 10.762, "c": 16.722, "beta": 134.66}, "sites": [["Bi", "4e", 0.0041, 0.1228, 0.2447], ["Bi", "4e", 0.3385, 0.6236, 0.2529], ["Bi", "4e", 0.3462, 0.6228, 0.6023], ["Bi", "4e", 0.3541, 0.1213, 0.5995], ["Mo", "4e", 0.0032, 0.626, 0.92], ["Mo", "4e", 0.0042, 0.6279, 0.5867], ["Mo", "4e", 0.3291, 0.6222, 0.9175], ["Mo", "4e", 0.3373, 0.1326, 0.9195], ["O", "4e", 0.0862, 0.2425, 0.6829], ["O", "4e", 0.0859, 0.507, 0.9008], ["O", "4e", 0.0968, 0.008, 0.9082], ["O", "4e", 0.0977, 0.7424, 0.6947], ["O", "4e", 0.1408, 0.2073, 0.0397], ["O", "4e", 0.1494, 0.0524, 0.599], ["O", "4e", 0.1545, 0.5619, 0.5996], ["O", "4e", 0.1666, 0.6902, 0.0569], ["O", "4e", 0.208, 0.5119, 0.8076], ["O", "4e", 0.2162, 0.2532, 0.9005], ["O", "4e", 0.217, 0.7421, 0.9092], ["O", "4e", 0.2219, 0.0131, 0.8182], ["O", "4e", 0.4337, 0.5439, 0.0449], ["O", "4e", 0.4453, 0.0628, 0.0545], ["O", "4e", 0.4545, 0.6959, 0.9065], ["O", "4e", 0.4573, 0.1902, 0.9019], ["O", "4e", 0.4693, 0.7376, 0.7524], ["O", "4e", 0.4737, 0.0065, 0.7485]], "relaxed_in": "r²SCAN+rVV10", "starting_structure": "a measured one from the Crystallography Open Database"}, "notes_on_the_results": {"notes": ["Optical vibrations at Γ in cm⁻¹, each with the element that has the largest share of its kinetic energy: 41 (81% Bi), 41 (73% Bi), 43 (76% Bi), 45 (70% Bi), 45 (74% Bi), 46 (80% Bi), 46 (93% Bi), 48 (85% Bi), 49 (75% Bi), 50 (83% Bi), 52 (87% Bi), 54 (68% Bi), 56 (72% Bi), 57 (79% Bi), 58 (46% Mo), 59 (79% Bi), 60 (45% Bi), 61 (52% Mo), 64 (79% Bi), 65 (85% Bi), 65 (49% Bi), 67 (59% Bi), 68 (51% Bi), 68 (53% Bi), 69 (54% Bi), 70 (59% Bi), 71 (80% Bi), 72 (52% Bi), 73 (56% Bi), 74 (51% Bi), 75 (55% Bi), 76 (76% Bi), 77 (39% Mo), 78 (64% Bi), 79 (57% Bi), 79 (58% Bi), 79 (60% Bi), 79 (49% Bi), 82 (42% Bi), 83 (80% Bi), 85 (44% Bi), 85 (40% Bi), 86 (56% Bi), 86 (44% Bi), 88 (47% Mo), 88 (37% Mo), 89 (40% Bi), 90 (37% Mo), 91 (43% Bi), 91 (46% Mo), 93 (42% Bi), 95 (50% Mo), 96 (41% Mo), 96 (50% Bi), 97 (44% Bi), 100 (34% Mo), 102 (45% Mo), 103 (48% Bi), 104 (48% Bi), 105 (63% O), 105 (36% O), 106 (37% Mo), 106 (37% Bi), 108 (41% Mo), 109 (41% O), 111 (43% Mo), 112 (46% Mo), 113 (43% Mo), 116 (53% Mo), 116 (49% Bi), 116 (42% O), 116 (42% Mo), 119 (36% Mo), 122 (53% Bi), 122 (42% Mo), 123 (49% Mo), 124 (42% O), 125 (39% O), 126 (43% O), 127 (48% Mo), 128 (63% Bi), 131 (49% O), 131 (37% Bi), 132 (48% Bi), 134 (44% O), 135 (48% Mo), 137 (45% Mo), 138 (47% O), 139 (40% Mo), 140 (46% O), 144 (50% Mo), 144 (57% O), 146 (43% O), 148 (58% Bi), 150 (62% O), 152 (69% O), 154 (80% O), 156 (53% O), 163 (86% O), 163 (90% O), 165 (81% O), 169 (68% O), 169 (82% O), 170 (78% O), 172 (79% O), 173 (87% O), 174 (73% O), 175 (73% O), 176 (78% O), 177 (81% O), 179 (76% O), 181 (89% O), 182 (81% O), 185 (84% O), 185 (83% O), 187 (75% O), 188 (94% O), 189 (89% O), 192 (86% O), 193 (76% O), 196 (72% O), 196 (92% O), 199 (89% O), 203 (86% O), 204 (82% O), 205 (85% O), 206 (82% O), 206 (94% O), 213 (90% O), 215 (93% O), 217 (88% O), 217 (93% O), 217 (83% O), 222 (89% O), 223 (89% O), 225 (91% O), 228 (83% O), 232 (84% O), 237 (91% O), 238 (91% O), 240 (88% O), 245 (84% O), 247 (85% O), 249 (91% O), 250 (87% O), 255 (91% O), 261 (91% O), 261 (87% O), 262 (90% O), 263 (90% O), 265 (93% O), 267 (88% O), 268 (92% O), 269 (89% O), 282 (84% O), 283 (97% O), 285 (92% O), 288 (95% O), 290 (96% O), 291 (95% O), 293 (84% O), 300 (94% O), 300 (90% O), 301 (90% O), 302 (98% O), 303 (88% O), 304 (97% O), 305 (98% O), 306 (94% O), 310 (88% O), 310 (94% O), 312 (86% O), 314 (96% O), 317 (93% O), 319 (95% O), 319 (95% O), 324 (95% O), 324 (93% O), 325 (99% O), 330 (94% O), 331 (97% O), 333 (92% O), 333 (96% O), 337 (96% O), 340 (94% O), 342 (97% O), 343 (96% O), 344 (97% O), 345 (98% O), 346 (97% O), 349 (98% O), 349 (96% O), 351 (95% O), 352 (97% O), 357 (97% O), 360 (97% O), 364 (95% O), 364 (92% O), 366 (93% O), 368 (93% O), 368 (96% O), 368 (95% O), 369 (96% O), 371 (96% O), 371 (95% O), 372 (94% O), 373 (96% O), 374 (94% O), 376 (94% O), 378 (93% O), 380 (94% O), 380 (93% O), 380 (96% O), 383 (96% O), 387 (96% O), 388 (95% O), 388 (95% O), 389 (93% O), 390 (87% O), 390 (92% O), 391 (93% O), 393 (98% O), 397 (91% O), 398 (89% O), 399 (89% O), 399 (99% O), 400 (92% O), 403 (95% O), 407 (91% O), 423 (98% O), 425 (98% O), 428 (98% O), 429 (98% O), 447 (98% O), 450 (97% O), 463 (92% O), 463 (92% O), 470 (93% O), 507 (94% O), 512 (95% O), 527 (95% O), 583 (98% O), 585 (98% O), 604 (97% O), 607 (97% O), 713 (78% O), 714 (77% O), 720 (78% O), 724 (76% O), 727 (78% O), 728 (77% O), 730 (78% O), 731 (78% O), 733 (79% O), 734 (79% O), 738 (78% O), 740 (78% O), 747 (79% O), 756 (79% O), 757 (79% O), 757 (77% O), 760 (76% O), 761 (79% O), 762 (78% O), 762 (76% O), 764 (78% O), 764 (77% O), 768 (80% O), 770 (78% O), 772 (78% O), 776 (78% O), 779 (81% O), 781 (80% O), 781 (79% O), 785 (78% O), 795 (79% O), 796 (79% O), 799 (79% O), 801 (79% O), 809 (78% O), 811 (81% O), 811 (80% O), 820 (81% O), 824 (83% O), 829 (81% O), 834 (83% O), 842 (84% O), 852 (84% O), 859 (84% O), 870 (89% O), 879 (94% O), 886 (90% O), 887 (93% O), 892 (99% O), 893 (98% O), 893 (97% O), 893 (96% O), 897 (98% O), 897 (98% O), 898 (96% O), 899 (97% O), 900 (97% O), 904 (96% O), 904 (94% O), 909 (94% O), 913 (92% O), 913 (89% O), 915 (90% O), 919 (85% O). In a polar crystal these are the transverse frequencies.", "Each element's frequency in cm⁻¹, if one of its atoms moved in every primitive cell, all in step, with the other atoms held, as a root mean square over sites and directions: Bi 115, Mo 394 and O 486. The root mean square of all the frequencies at Γ, with the three acoustic ones as zero, is 436 cm⁻¹."]}, "run_times": {"this_calculation": ["Our DFT code, r²SCAN+rVV10 finite-difference Γ-point phonons with their ground state (104 atoms, 12 k-points): 2.3 h on 16 vCPUs (AMD EPYC)."]}}